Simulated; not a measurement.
{"material": "amorphous B₀.₅Be₀.₅O₀.₉₁N₀.₂₃ on 4H-SiC", "family": "amorphous insulators on GaN and silicon carbide", "design": {"channel": "4H-SiC", "host": "B", "guest": "Be", "share": 0.5, "nitrogen": 0.2}, "what": "one cell of amorphous B₀.₅Be₀.₅O₀.₉₁N₀.₂₃", "formula": "Be34B34N16O61", "method": "Quenched from the melt with the learned potential PET-MAD, which also gave the vibrations, and relaxed with its cell in r²SCAN (our DFT code). The gap with vibrations is from one snapshot, so its difference from the gap at rest is noisy. A gap is at Γ. It passes over one filled level for every 20 anions, and up to as many empty ones that are spread over fewer than ten atoms. The optical permittivity is from r²SCAN in VASP.", "check_against_measurements": {"summary": "Barriers for holes were compared with 18 photoemission values from three groups, mostly of simple oxides on GaN. A change of insulator within one group's values was 0.63 eV off, against 1.03 eV for predicting no change, but among the metal oxides alone it was hardly better than predicting no change. Barriers for electrons failed the same check (1.6 eV off, no better than no change), and oxynitrides, the interface's own dipole and the other properties are unchecked.", "properties": {"barrier for holes": {"bar": "missed, with an error in a change of 0.63 eV, where 0.5 was allowed and predicting no change gives 1.03", "least_change_taken_as_resolved": "0.65 eV"}}, "failed": {"barrier for electrons": "an error in a change of 1.63 eV, against a bar of 0.50 and 1.60 for predicting no change"}}, "known_limit": "Against 12 measured cases on GaN and SiC, ten of this method's conduction edges were within about 0.8 eV, as often high as low. MgO's was about 3 eV too low, and that of an oxide of Al and Ti 1.5 eV too high. So a change in the barrier for electrons between insulators was no better than predicting none.", "caveats": ["By our own rule, a cell is partly crystallised if its cations' strongest Bragg peak is over half a perfect crystal's. Glassy ones have 0.15 to 0.4 of it, and some lie between.", "The hybrid's gaps of these glasses can miss those of real films by about 2 eV either way. Silica's is 9.9 eV against a measured 8.9 (Afanas'ev and Stesmans, 2000), and MgO's barriers on GaN are 2.3 eV for holes and 0.1 for electrons, against a measured 1.2 and 2.8 (Supardan and colleagues, 2019)."], "quench_ps": 14.7, "partly_crystallised": false, "density_g_cm3": 2.029, "optical_permittivity_zz": 2.555, "gap_ev": {"r2scan": 5.012, "hse06": 5.951, "dielectric_dependent_pbe0": 7.936, "dielectric_dependent_pbe0_with_vibrations": 7.634}, "cations": {"B": {"anions_around": 2.912, "median_bond_angstrom": 1.386}, "Be": {"anions_around": 3.5, "median_bond_angstrom": 1.615}}, "largest_force_left_ev_angstrom": 0.036, "structure_from_learned_potential": {"lattice_angstrom": [[11.589, 0.0, 0.0], [0.0, 11.589, 0.0], [0.0, 0.0, 11.589]], "sites_fractional": [["O", 0.8838, 0.286, 0.1492], ["Be", 0.7804, 0.3967, 0.6901], ["Be", 0.2327, 0.859, 0.9914], ["B", 0.5423, 0.1804, 0.4826], ["O", 0.9899, 0.0831, 0.8152], ["O", 0.2214, 0.7472, 0.0685], ["Be", 0.6621, 0.8686, 0.6448], ["B", 0.3004, 0.1413, 0.6395], ["Be", 0.7662, 0.475, 0.046], ["B", 0.7191, 0.7691, 0.8211], ["O", 0.701, 0.5922, 0.4951], ["O", 0.6061, 0.7202, 0.1331], ["O", 0.5998, 0.7856, 0.3161], ["B", 0.6541, 0.5121, 0.252], ["O", 0.7413, 0.8644, 0.7542], ["B", 0.5831, 0.1623, 0.8861], ["Be", 0.1299, 0.2031, 0.4796], ["O", 0.5853, 0.0438, 0.2255], ["O", 0.7658, 0.3555, 0.9721], ["O", 0.242, 0.3006, 0.1975], ["O", 0.9856, 0.5528, 0.8018], ["B", 0.9858, 0.2255, 0.1338], ["B", 0.1173, 0.6868, 0.077], ["O", 0.7209, 0.9586, 0.3913], ["O", 0.6455, 0.2218, 0.442], ["Be", 0.353, 0.8724, 0.4992], ["B", 0.0349, 0.088, 0.7055], ["Be", 0.2964, 0.6499, 0.1365], ["B", 0.8815, 0.395, 0.5084], ["O", 0.4373, 0.1903, 0.1808], ["B", 0.8264, 0.0014, 0.4199], ["O", 0.2975, 0.2571, 0.662], ["O", 0.0318, 0.1187, 0.4246], ["O", 0.6893, 0.3221, 0.6185], ["O", 0.062, 0.4405, 0.2384], ["N", 0.0503, 0.6398, 0.9826], ["B", 0.6789, 0.3632, 0.8907], ["O", 0.2694, 0.6242, 0.2712], ["B", 0.9407, 0.6128, 0.0446], ["O", 0.6692, 0.789, 0.9232], ["B", 0.3643, 0.1783, 0.9606], ["B", 0.0244, 0.9272, 0.0327], ["Be", 0.7879, 0.2493, 0.0509], ["Be", 0.9906, 0.0814, 0.3033], ["B", 0.8608, 0.8106, 0.1058], ["B", 0.7398, 0.7024, 0.5069], ["Be", 0.0001, 0.5121, 0.677], ["O", 0.433, 0.8269, 0.1967], ["Be", 0.517, 0.2358, 0.0868], ["B", 0.371, 0.45, 0.0307], ["O", 0.3657, 0.4271, 0.5816], ["N", 0.4495, 0.3866, 0.1055], ["O", 0.3279, 0.5991, 0.6809], ["B", 0.1474, 0.5867, 0.5023], ["Be", 0.6639, 0.694, 0.0115], ["B", 0.5628, 0.4251, 0.073], ["Be", 0.1828, 0.8062, 0.4708], ["O", 0.2325, 0.6705, 0.4749], ["N", 0.9074, 0.4139, 0.6277], ["Be", 0.7838, 0.9513, 0.2516], ["Be", 0.5727, 0.5564, 0.4536], ["O", 0.7162, 0.5786, 0.9573], ["N", 0.3155, 0.5548, 0.0461], ["B", 0.2816, 0.694, 0.3628], ["O", 0.4589, 0.1545, 0.406], ["Be", 0.1171, 0.5712, 0.2653], ["Be", 0.3708, 0.0569, 0.4368], ["Be", 0.4788, 0.0254, 0.63], ["B", 0.0682, 0.5938, 0.869], ["O", 0.234, 0.8869, 0.5643], ["O", 0.0697, 0.6656, 0.1825], ["N", 0.2558, 0.1699, 0.9905], ["O", 0.0608, 0.2923, 0.0681], ["O", 0.7359, 0.6601, 0.7714], ["Be", 0.1522, 0.3419, 0.2814], ["O", 0.4749, 0.5939, 0.5336], ["Be", 0.8474, 0.0327, 0.0441], ["O", 0.3692, 0.9984, 0.3019], ["B", 0.954, 0.7655, 0.4542], ["Be", 0.3735, 0.302, 0.1887], ["O", 0.6684, 0.7951, 0.5346], ["N", 0.8545, 0.7122, 0.4606], ["N", 0.3082, 0.9367, 0.9012], ["Be", 0.6332, 0.8643, 0.4192], ["O", 0.5746, 0.9535, 0.6871], ["B", 0.6616, 0.0968, 0.1591], ["O", 0.8945, 0.2631, 0.8011], ["O", 0.7479, 0.594, 0.2769], ["O", 0.0514, 0.8124, 0.4463], ["Be", 0.9454, 0.2846, 0.6832], ["O", 0.3495, 0.4136, 0.9113], ["N", 0.9113, 0.9075, 0.0473], ["N", 0.4751, 0.2054, 0.936], ["O", 0.8291, 0.2926, 0.4728], ["O", 0.8989, 0.4691, 0.4179], ["O", 0.4732, 0.3413, 0.7336], ["O", 0.7959, 0.8232, 0.2046], ["O", 0.0201, 0.1296, 0.1881], ["O", 0.654, 0.1996, 0.0967], ["B", 0.5407, 0.7823, 0.2113], ["O", 0.8608, 0.1422, 0.9679], ["Be", 0.7096, 0.7187, 0.237], ["N", 0.1238, 0.5609, 0.6199], ["B", 0.9624, 0.1165, 0.5207], ["B", 0.72, 0.2764, 0.5122], ["Be", 0.6434, 0.9626, 0.7997], ["O", 0.862, 0.6999, 0.0661], ["N", 0.2411, 0.1015, 0.5328], ["O", 0.4445, 0.961, 0.5103], ["O", 0.5728, 0.4082, 0.9435], ["B", 0.9135, 0.1657, 0.8611], ["O", 0.1058, 0.9979, 0.6713], ["O", 0.7677, 0.0417, 0.1496], ["O", 0.9055, 0.5033, 0.0698], ["O", 0.6237, 0.0561, 0.8857], ["N", 0.0083, 0.1767, 0.6198], ["Be", 0.582, 0.2656, 0.6898], ["O", 0.1881, 0.5855, 0.8255], ["B", 0.3944, 0.543, 0.596], ["O", 0.094, 0.5534, 0.4048], ["B", 0.192, 0.9965, 0.5897], ["O", 0.8963, 0.9917, 0.3247], ["Be", 0.2827, 0.5345, 0.9154], ["O", 0.5301, 0.1641, 0.6007], ["B", 0.371, 0.883, 0.2861], ["B", 0.3782, 0.3422, 0.6609], ["B", 0.3342, 0.9917, 0.8064], ["N", 0.3161, 0.8114, 0.373], ["N", 0.132, 0.9511, 0.0227], ["N", 0.3567, 0.056, 0.712], ["B", 0.213, 0.5824, 0.7022], ["Be", 0.4697, 0.0968, 0.2664], ["N", 0.6559, 0.4663, 0.1375], ["Be", 0.9783, 0.4018, 0.1289], ["Be", 0.0302, 0.4352, 0.3775], ["Be", 0.1887, 0.2511, 0.0839], ["O", 0.115, 0.321, 0.4084], ["B", 0.7259, 0.5659, 0.8416], ["Be", 0.2232, 0.0375, 0.9692], ["O", 0.7186, 0.4536, 0.7967], ["Be", 0.4617, 0.3488, 0.8728], ["Be", 0.812, 0.5759, 0.3974], ["O", 0.8602, 0.0522, 0.5205], ["O", 0.6469, 0.2523, 0.8269], ["O", 0.5757, 0.4968, 0.3369]]}, "structure_after_r2scan": {"lattice_angstrom": [[11.704, 0.222, 0.037], [0.222, 11.612, 0.017], [0.037, 0.017, 11.29]], "sites_fractional": [["O", 0.8828, 0.2884, 0.1536], ["Be", 0.7924, 0.3682, 0.7102], ["Be", 0.2236, 0.8566, 0.9846], ["B", 0.5512, 0.168, 0.4908], ["O", 0.9839, 0.0917, 0.8132], ["O", 0.208, 0.7482, 0.0659], ["Be", 0.6752, 0.8736, 0.6468], ["B", 0.3076, 0.1394, 0.6386], ["Be", 0.7558, 0.4812, 0.0484], ["B", 0.7359, 0.759, 0.7919], ["O", 0.7065, 0.6059, 0.4982], ["O", 0.6078, 0.7384, 0.1157], ["O", 0.6009, 0.8006, 0.3045], ["B", 0.6489, 0.5252, 0.2563], ["O", 0.7797, 0.8364, 0.7192], ["B", 0.5824, 0.1535, 0.9037], ["Be", 0.1296, 0.1995, 0.4796], ["O", 0.5808, 0.0403, 0.2202], ["O", 0.7612, 0.3586, 0.9788], ["O", 0.2367, 0.3087, 0.1909], ["O", 0.9863, 0.542, 0.8071], ["B", 0.9842, 0.2273, 0.1293], ["B", 0.1061, 0.6905, 0.0813], ["O", 0.7276, 0.9669, 0.3852], ["O", 0.6445, 0.2206, 0.4445], ["Be", 0.3605, 0.8617, 0.5072], ["B", 0.0369, 0.0896, 0.7042], ["Be", 0.2969, 0.6591, 0.1314], ["B", 0.8748, 0.4017, 0.5045], ["O", 0.4312, 0.1945, 0.1932], ["B", 0.8329, 0.0036, 0.4141], ["O", 0.3113, 0.2571, 0.6441], ["O", 0.0398, 0.1122, 0.4154], ["O", 0.6983, 0.3026, 0.6299], ["O", 0.0569, 0.4467, 0.2351], ["N", 0.0448, 0.6341, 0.9881], ["B", 0.6728, 0.3592, 0.8977], ["O", 0.265, 0.627, 0.2661], ["B", 0.9303, 0.6131, 0.0371], ["O", 0.667, 0.799, 0.8886], ["B", 0.363, 0.1736, 0.9671], ["B", 0.0156, 0.9307, 0.0109], ["Be", 0.7813, 0.2554, 0.0626], ["Be", 0.9979, 0.0731, 0.293], ["B", 0.8571, 0.8147, 0.0888], ["B", 0.7436, 0.7154, 0.5057], ["Be", 0.9997, 0.5074, 0.6768], ["O", 0.4282, 0.8291, 0.1895], ["Be", 0.5104, 0.2416, 0.0981], ["B", 0.3761, 0.4582, 0.0329], ["O", 0.3838, 0.4299, 0.5809], ["N", 0.4465, 0.3909, 0.1164], ["O", 0.3254, 0.5921, 0.691], ["B", 0.1497, 0.584, 0.5034], ["Be", 0.6571, 0.7071, 0.9913], ["B", 0.5576, 0.4279, 0.0821], ["Be", 0.1848, 0.8008, 0.4842], ["O", 0.2343, 0.6655, 0.4773], ["N", 0.9074, 0.4127, 0.6249], ["Be", 0.7907, 0.9516, 0.2467], ["Be", 0.5786, 0.5736, 0.466], ["O", 0.6995, 0.5822, 0.9522], ["N", 0.3378, 0.572, 0.0363], ["B", 0.2823, 0.6924, 0.3617], ["O", 0.4658, 0.142, 0.4168], ["Be", 0.1099, 0.5773, 0.2658], ["Be", 0.3765, 0.0481, 0.4466], ["Be", 0.4892, 0.0122, 0.6443], ["B", 0.0665, 0.5859, 0.8737], ["O", 0.2412, 0.8808, 0.5748], ["O", 0.0598, 0.6777, 0.1907], ["N", 0.2534, 0.166, 0.9895], ["O", 0.0553, 0.2966, 0.0627], ["O", 0.7425, 0.6432, 0.7603], ["Be", 0.1462, 0.3456, 0.2785], ["O", 0.4805, 0.6054, 0.5519], ["Be", 0.839, 0.037, 0.0352], ["O", 0.3706, 0.9955, 0.3089], ["B", 0.9568, 0.7689, 0.4576], ["Be", 0.3668, 0.3074, 0.1957], ["O", 0.6675, 0.8087, 0.5268], ["N", 0.8565, 0.7223, 0.4553], ["N", 0.3128, 0.9311, 0.9073], ["Be", 0.6346, 0.8773, 0.4106], ["O", 0.5784, 0.9338, 0.7139], ["B", 0.6578, 0.0983, 0.1609], ["O", 0.8782, 0.2664, 0.7855], ["O", 0.7431, 0.6048, 0.272], ["O", 0.0548, 0.8112, 0.4597], ["Be", 0.9498, 0.2849, 0.671], ["O", 0.347, 0.4118, 0.916], ["N", 0.904, 0.9106, 0.0276], ["N", 0.4725, 0.2025, 0.9469], ["O", 0.8192, 0.3061, 0.4624], ["O", 0.8976, 0.4778, 0.4143], ["O", 0.4794, 0.3288, 0.7364], ["O", 0.7984, 0.8265, 0.194], ["O", 0.0211, 0.1273, 0.1766], ["O", 0.6487, 0.2063, 0.1068], ["B", 0.5402, 0.7949, 0.1996], ["O", 0.8515, 0.1499, 0.9638], ["Be", 0.709, 0.7289, 0.2259], ["N", 0.1249, 0.5549, 0.6221], ["B", 0.9687, 0.1151, 0.5119], ["B", 0.7201, 0.2745, 0.5137], ["Be", 0.6181, 0.9311, 0.844], ["O", 0.8524, 0.7055, 0.043], ["N", 0.2452, 0.0947, 0.5364], ["O", 0.4505, 0.9492, 0.5213], ["O", 0.5671, 0.4038, 0.9495], ["B", 0.9011, 0.1716, 0.8549], ["O", 0.1116, 0.9985, 0.6793], ["O", 0.7663, 0.0459, 0.1486], ["O", 0.894, 0.5075, 0.0688], ["O", 0.619, 0.0437, 0.9112], ["N", 0.0151, 0.1759, 0.6117], ["Be", 0.5926, 0.2482, 0.6998], ["O", 0.184, 0.5799, 0.8308], ["B", 0.4012, 0.5451, 0.6045], ["O", 0.0938, 0.5546, 0.4055], ["B", 0.199, 0.9925, 0.5963], ["O", 0.9047, 0.9862, 0.318], ["Be", 0.2909, 0.5399, 0.9109], ["O", 0.5478, 0.1435, 0.6111], ["B", 0.3711, 0.8807, 0.2883], ["B", 0.3913, 0.3385, 0.6559], ["B", 0.3383, 0.9891, 0.8116], ["N", 0.3213, 0.8062, 0.3757], ["N", 0.122, 0.9533, 0.0052], ["N", 0.3635, 0.0582, 0.7201], ["B", 0.211, 0.5753, 0.7066], ["Be", 0.4676, 0.0945, 0.2717], ["N", 0.6492, 0.4719, 0.143], ["Be", 0.9715, 0.4055, 0.1283], ["Be", 0.0276, 0.44, 0.3787], ["Be", 0.1845, 0.2553, 0.0778], ["O", 0.1097, 0.3204, 0.4077], ["B", 0.718, 0.5567, 0.8362], ["Be", 0.2216, 0.0347, 0.9674], ["O", 0.7106, 0.443, 0.7983], ["Be", 0.459, 0.3417, 0.8784], ["Be", 0.8119, 0.5866, 0.3935], ["O", 0.8662, 0.0584, 0.5146], ["O", 0.648, 0.239, 0.842], ["O", 0.5736, 0.5169, 0.3458]]}, "run_times": ["r²SCAN and HSE06 on the channel's crystal in our DFT code (8 atoms): 8 s on 16 vCPUs (Intel Xeon).", "melt, quench and vibrations of the glass with PET-MAD, 6 runs (145 atoms): 2,279 to 2,402 s each on 4 vCPUs (AMD EPYC, Intel Xeon).", "r²SCAN relaxation of the glass in our DFT code, 6 runs (145 atoms): 237 to 448 s each on 16 vCPUs (Intel Xeon).", "levels of the glass in our DFT code, once with HSE06 and twice with dielectric-dependent PBE0, 6 runs (145 atoms): 210 to 900 s each on 16 vCPUs (Intel Xeon).", "melt and quench of the insulator on the channel with PET-MAD, 10 runs (316 atoms): 1,081 to 1,471 s each on 16 vCPUs (AMD EPYC, Intel Xeon).", "r²SCAN relaxation of the stack in our DFT code, 10 runs (412 atoms): 221 to 407 s each on 16 vCPUs (Intel Xeon)."]}